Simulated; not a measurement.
{"formula": "MgHg2CdTe4", "space_group": "I-42m", "property": "point defect", "of": {"defect": "Cd on Mg's site"}, "method": {"name": "r²SCAN+rVV10 supercell at one k-point, searched from several starting structures in PBEsol, corrected for its size, and set against HSE06's band edges", "program": "VASP 6.6.1, with our DFT code for the band edges and the permittivity, and pydefect 0.10.1 for the correction", "known_error": "This sort of defect wasn't checked systematically, but donors' levels deeper than 0.1 eV were 0.4 eV from measured ones on average, and anion vacancies' 0.6 eV; formation energies were 0.5 eV off for Schottky and Frenkel pairs, nearly all in halides, and a like calculation of neutral oxygen vacancies was 0.8 eV off."}, "notes": ["Charges from +2 to −2 were calculated, in a supercell of 48 atoms whose images lie 12.2 Å apart. There, at one mean-value k-point, away from Γ, VASP relaxed 16 defect structures with PBEsol, and then, with r²SCAN+rVV10, the best at each charge that the defect held. A relaxation stops, often at its first step in the second functional, once it is predicted to gain under 4 meV more in the first or 8 meV in the second, and that gain is counted. One that runs out of steps may have up to 50 meV left. The size correction (after Kumagai and Oba) uses a static permittivity of 13.0 to 15.5 by axis.", "An electron that might trap itself beside it wasn't sought. Only the nearest neighbours are listed, so longer bonds may be left out.", "The remaining notes are on the crystal's structure and ground state.", "The ground state's two gaps alone don't show whether spin–orbit coupling has inverted the bands.", "Without spin–orbit coupling, a narrow gap in r²SCAN+rVV10 of a compound of Sb, Te, Hg or Tl can be too wide as well as too narrow.", "With spin–orbit coupling a gap in r²SCAN+rVV10 is usually too narrow, unless the bands are inverted, so it needn't be nearer the real one than the gap without."], "structure": {"cell": {"a": 6.513, "c": 12.954}, "sites": [["Mg", "2a", 0, 0, 0], ["Hg", "4d", 0, 0.5, 0.25], ["Cd", "2b", 0, 0, 0.5], ["Te", "8i", 0.2475, 0.2475, 0.1231]], "relaxed_in": "r²SCAN+rVV10", "starting_structure": "a calculated one from the Alexandria database"}, "values": {"host_band_gap_eV": 1.11, "stable_charges": [0], "transition_levels": [], "formation_energy_with_fermi_level_at_valence_band_top_eV": {"+2": 0.63, "0": -0.03}, "formation_energy_with_fermi_level_in_mid_gap_eV": -0.03, "growth_for_these_energies": {"favours_the_defect": "most", "chemical_potentials_from_elements_at_0_K_eV": {"Cd": -0.94, "Mg": -1.97}, "in_equilibrium_with": ["the phases into which the crystal would decompose, in its place", "solid CdTe from the Materials Project", "solid MgTe from the Materials Project"]}}, "ground_state": {"method": "r²SCAN+rVV10", "program": "our DFT code", "energy_above_hull_meV_per_atom": 11, "magnetic_order": "none"}, "notes_on_the_results": {"notes": ["Aligned by the mean electrostatic potential, HSE06's valence-band top lies 0.22 eV below r²SCAN+rVV10's, and its conduction-band bottom 0.18 eV above r²SCAN+rVV10's, whose gap is 0.71 eV with the supercell's settings. These values leave out spin–orbit coupling, which narrows the ground state's gap by 0.24 eV. Unless it is said below, a deep level stays put while those edges move, so its depth changes by that edge's shift.", "The defect is neutral at every Fermi level, with no level in the gap. No positive state was found to be stable in the gap (though the crossing (+2/0) lies only 0.33 eV inside the valence band).", "At a charge of 0, it has 4 Te at 2.83 Å, where Mg had 4 Te at 2.78 Å.", "At a charge of +2 it or the atoms near it can rearrange, but the best such structure that was found misses being stable by 0.66 eV where it comes nearest: it has 4 Te at 2.71 to 2.96 Å, where Mg had 4 Te at 2.78 Å, and lies 0.7 Å off the site, and 2 Te atoms have moved 0.8 to 0.9 Å off their sites, and two Te have formed a bond of 2.87 Å.", "These energies put the crystal 11 meV per atom above its competing phases of other formulas, which is within the functional's error, so it is taken as level with them, which narrows the chemical potentials' range or fixes them.", "When neutral it costs about nothing, so it mixes freely with the host."]}, "run_times": {"this_property": ["Our DFT code, r²SCAN single point, 2 runs (8 atoms): 9 s (32 k-points) and 15 s (147 k-points) on 4 vCPUs (AMD EPYC).", "Our DFT code, r²SCAN single point with band energies, 3 runs (8 atoms, 75 k-points): from 11 s (bands at 3 k-points) to 27 s (bands at 61 k-points) on 4 vCPUs (AMD EPYC), summing to 50 s.", "Our DFT code, HSE06 single point (8 atoms, 75 k-points): 44 s on 16 vCPUs (AMD EPYC).", "Our DFT code, r²SCAN DFPT Γ-point phonons, permittivity and Born charges with their ground state (8 atoms, 147 k-points, further k-points of its own for the field's response): 89 s on 16 vCPUs (AMD EPYC).", "pydefect, finite-size charge corrections, 13 runs: 2 to 4 s each on 4 vCPUs (Intel Xeon), summing to 36 s.", "Its runs, timed or not, include those on the perfect crystal, and any on an element, but not those behind its hull of competing phases."]}}